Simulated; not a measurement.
{"step": "CH3CHCH2* → CH3CHCH* + H*", "face": "CoSi(100)", "about": "Part of a network of reactions for the thermal atomic layer deposition of CoSi on itself. The slab was cut from the crystal at rev-vdW-DF2's lattice (a = 4.419 Å), and is 7.5 Å thick, with its lowest 50% of atoms held and Co and Si outermost. In rev-vdW-DF2 it had the lowest surface energy, by only 1 to 3%, of 29 endings of 6 low-index faces that aren't polar, each in its smallest cell, at chemical potentials midway between those of the film's equilibria with its two neighbouring solids. In rev-vdW-DF2's tests of this slab with Cl, CO and an adatom, a finer k-mesh than the energies' moved an energy of adsorption by up to 0.008 eV (0.5%), a wider cell (where the site was the same) by 0.005 eV (0.3%), and more held layers by 0.01 eV (0.7%), where the percentages are of those energies' mean size. The clean slab has no moment in rev-vdW-DF2, but r²SCAN+rVV10 has a magnetic state that is 20 meV an atom lower, which isn't used.", "method": "Plane-wave PAW DFT in our DFT code. rev-vdW-DF2 made the structures and vibrations, from starts that learned potentials proposed, and r²SCAN+rVV10, optB88-vdW and RPBE are single points on those structures. optB88-vdW is close kin to rev-vdW-DF2, so their agreement shows little, and RPBE has no dispersion, so it binds large fragments too weakly. A star marks what is adsorbed. Each fragment is alone in its cell on a clean face, where a film that grows is crowded and rough. Energies are electronic, with no zero-point energy unless they say so. The slab is Co48Si48, with its lowest 48 atoms held, in a cell of 1.17 nm² by 25 Å, with a dipole correction. Its k-mesh is 2×2 shifted for structures and 3×3 for energies, which are extrapolated from a Gaussian smearing of 0.2 eV. Each energy had a search for lower electronic states. rev-vdW-DF2's also tested for a magnet, and the other methods have spin only where it found one. Wavenumbers are with the slab held still, so by the reduced mass the stretch of a bond to one of its atoms is too low, by up to about half where that atom is much the lighter. Reactants and products are each at their lowest found, and apart, from runs that aren't among those timed here. Free molecules and solids were relaxed in rev-vdW-DF2 too, in cells and meshes of their own, and each method has one cutoff for them and the slab. Atoms count as bonded within 1.22 times the sum of their covalent radii plus 0.1 Å, and hollows of different stacking aren't told apart.", "search": "The learned potential PET-MAD began 18 scans and 40 guesses with the bonds half made, and refined the lowest, which it also tried at 24 other places. Another learned potential climbed from 32 copies of the lowest tops. DFT tried 3 of the lowest paths, and a lower one may exist. Moves between sites and conformers are taken to be faster than the step. One calculator jumped between all these structures, which is the likely cause of any warning on its trajectory's energy.", "known_errors": ["Against 15 barriers of small molecules on Ru, Rh, Ir and NiAl, derived from measurements (three are those of functionals that match molecular beams, one of them RPBE), the mean absolute error was 0.41 eV (46% of the mean size) in rev-vdW-DF2, 0.50 (55%) in r²SCAN+rVV10, 0.35 (39%) in optB88-vdW and 0.16 (18%) in RPBE. On average rev-vdW-DF2 put the 7 from the gas 0.56 eV (77%) too low, the 5 splittings on the surface 0.29 eV (31%) too low and the 3 recombinations 0.28 eV (22%) too high. In rev-vdW-DF2, 29 differences between them of over 0.2 eV (0.87 on average) were 58% off, and 86% had the right sign. So rev-vdW-DF2 missed our pass mark (0.2 eV and 25%, with differences under 50% off and 85% right in sign). RPBE met it. Trends between faces are barely tested. No measured case had a halogen, a precursor or a large ligand, or was on Mo or a silicide.", "A random 162 steps were searched again on PET-MAD alone, about three times as hard and from another seed. In rev-vdW-DF2 its top was over 0.1 eV lower (about 14% of a typical barrier) in 24, and that much higher in 11. Only 10 of the lower ones were converged saddles that lead to the products, and those were at most 0.5 eV lower.", "As a test of the program alone, VASP made r²SCAN+rVV10 single points on the same structures for 1099 steps of smaller fragments without spin. Its barriers differed from our DFT code's by a mean 0.004 eV (0.6% of their mean size), and by at most 0.03."], "outcome": "The top is a saddle that was converged on DFT's forces, with a negative curvature along its mode. DFT relaxations from its two sides gave the structures before and after it. Those could stop at 0.05 eV/Å, so either may be a shelf and no true minimum.", "top_above_the_reactants_eV": {"rev-vdW-DF2": 1.0, "r²SCAN+rVV10": 0.95, "optB88-vdW": 1.07, "RPBE": 1.04, "range": "0.12 eV, 12% of their mean size (0.12 eV without RPBE)"}, "top_above_the_free_molecule_eV": {"rev-vdW-DF2": -0.32, "r²SCAN+rVV10": -0.52, "optB88-vdW": -0.22, "RPBE": 0.56, "range": "1.08 eV, 267% of their mean size (0.30 eV without RPBE)", "signs": "differ, but only by RPBE's"}, "reaction_energy_eV": {"rev-vdW-DF2": 0.1, "r²SCAN+rVV10": 0.06, "optB88-vdW": 0.11, "RPBE": 0.15, "range": "0.09 eV, 86% of their mean size (0.05 eV without RPBE)", "signs": "agree"}, "rates": {"about": "By transition-state theory, at kT/h over the highest in free energy of the top and the two sides, with no tunnelling, diffusion or count of equivalent paths. Where two fragments meet, a constant is per site, and is to be multiplied by both coverages. The adsorbate's atoms vibrate harmonically on a rigid slab, with imaginary modes and those under 50 cm⁻¹ raised to that, which understates the entropy of what is loosely bound.", "°C": [200, 300, 400], "forward": {"rev-vdW-DF2_zero_point_change_to_the_top_eV": -0.14, "rev-vdW-DF2_prefactor_over_the_top_at_300_°C_per_s": "2.2e+12", "log10_rate_constant_per_s": {"rev-vdW-DF2": [3.2, 4.8, 6.0], "r²SCAN+rVV10": [3.6, 5.2, 6.3], "optB88-vdW": [2.4, 4.2, 5.4], "RPBE": [2.7, 4.4, 5.6], "range": [1.2, 1.0, 0.9], "range_without_RPBE": [1.2, 1.0, 0.9]}}, "backward": {"rev-vdW-DF2_zero_point_change_to_the_top_eV": -0.02, "rev-vdW-DF2_prefactor_over_the_top_at_300_°C_per_s": "7.9e+12", "log10_rate_constant_per_s": {"rev-vdW-DF2": [3.5, 5.2, 6.3], "r²SCAN+rVV10": [3.5, 5.2, 6.4], "optB88-vdW": [2.8, 4.6, 5.9], "RPBE": [3.5, 5.2, 6.4], "range": [0.7, 0.6, 0.5], "range_without_RPBE": [0.7, 0.6, 0.5]}}, "from_the_gas": {"about": "Of an ideal gas that is trapped at every collision, and then either leaves or takes this step, on 15 sites a nm².", "collisions_per_site_and_s_at_10_Pa": [12000.0, 11000.0, 10000.0], "log10_chance_per_collision": {"rev-vdW-DF2": [-0.9, -1.5, -1.9], "r²SCAN+rVV10": [0.0, -0.2, -0.6], "optB88-vdW": [-2.0, -2.4, -2.7], "RPBE": [-10.2, -9.2, -8.5], "range": [10.2, 9.0, 7.9], "range_without_RPBE": [2.0, 2.2, 2.1]}}}, "in_rev-vdW-DF2": {"apart": {"CH3CHCH2*": "C to 1 Co (×2)", "CH3CHCH*": "C to 1 Co and 1 Si; C to 1 Co", "H*": "H to 1 Co and 1 Si"}, "along_the_path": {"before": {"eV_against_the_top_on_the_structures_mesh": -0.01, "parting_C1–H2_Å": 1.23, "bonded": "C to 1 Co and 1 Si; H to 1 Co; C to 1 Co"}, "top": {"eV_against_the_top_on_the_structures_mesh": 0.0, "parting_C1–H2_Å": 1.42, "bonded": "C to 1 Co and 1 Si; H to 1 Co; C to 1 Co"}, "after": {"eV_against_the_top_on_the_structures_mesh": -0.54, "parting_C1–H2_Å": 2.53, "bonded": "C to 1 Co and 1 Si; H to 1 Co and 1 Si; C to 1 Co"}}, "at_the_top": {"bonds_to_the_slab_Å": {"C1–Si(s)": [1.92], "C1–Co(s)": [2.06], "H2–Co(s)": [1.57], "C4–Co(s)": [2.1]}, "own_bonds_Å": {"C1–H3": 1.1, "C1–C4": 1.44, "C4–H5": 1.09, "C4–C6": 1.5, "C6–H7": 1.1, "C6–H8": 1.1, "C6–H9": 1.1}, "bader_charge_e": -0.74, "bader_charges_e": {"C1": -0.74, "H2": -0.05, "H3": 0.06, "C4": -0.1, "H5": 0.03, "C6": 0.03, "H7": 0.01, "H8": 0.01, "H9": -0.0}, "work_function_eV": {"clean": 4.79, "with_it": 4.39}, "d_band_centre_of_the_bonded_atoms_when_clean_eV": -1.05, "largest_move_of_a_slab_atom_Å": 0.18, "wavenumbers_cm-1": "474i 87 123 198 239 288 357 457 620 687 839 903 971 1020 1099 1121 1184 1351 1353 1420 1437 1748 2910 2945 2970 3000 3021", "structure_Å": "C1 0.00 0.00 1.64; H2 -1.22 0.43 1.07; H3 -0.67 -0.48 2.37; C4 0.60 1.27 1.96; H5 1.67 1.37 1.78; C6 0.06 2.15 3.05; H7 0.52 1.90 4.02; H8 0.29 3.21 2.85; H9 -1.03 2.06 3.15; Si(s) 0.73 -0.94 0.13; Co(s) -0.37 1.30 0.09"}}, "notes": ["No barrier was sought between the gas and its adsorbed state."], "run_times": ["a search for a fragment's poses with the learned potential PET-MAD (105 atoms): 737 s on 16 vCPUs (AMD EPYC).", "a search for a step's saddles with the learned potential PET-MAD (105 atoms): 1,466 s on 16 vCPUs (AMD EPYC).", "rev-vdW-DF2 search for a saddle and its ends in our DFT code, with the learned potential PET-MAD choosing the steps (105 atoms): 631 s on 16 vCPUs (AMD EPYC).", "rev-vdW-DF2 relaxation of a slab in our DFT code (96 atoms): 26 s on 16 vCPUs (AMD EPYC).", "rev-vdW-DF2 single point on a slab in our DFT code, with a search for lower electronic states, 3 runs (96 to 105 atoms): 18 to 2,353 s each on 16 vCPUs (AMD EPYC, Intel Xeon).", "r²SCAN+rVV10 single point on a slab in our DFT code, with a search for lower electronic states, 2 runs (96 to 105 atoms): 173 to 226 s each on 16 vCPUs (AMD EPYC).", "optB88-vdW single point on a slab in our DFT code, with a search for lower electronic states, 2 runs (96 to 105 atoms): 42 to 55 s each on 16 vCPUs (AMD EPYC).", "RPBE single point on a slab in our DFT code, with a search for lower electronic states, 2 runs (96 to 105 atoms): 36 to 90 s each on 16 vCPUs (AMD EPYC, Intel Xeon).", "searches for saddles and their ends with a learned potential, and not DFT (105 atoms): 22 s on one shared H100.", "rev-vdW-DF2 force constants of an adsorbate by finite differences in our DFT code, 2 runs (105 atoms): 2,148 to 2,322 s each on 16 vCPUs (Intel Xeon)."]}